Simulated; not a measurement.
{"formula": "BeP2", "space_group": "P4_12_12", "property": "vacancy", "of": {"defect": "Be vacancy", "charge": 0}, "method": {"name": "r²SCAN supercell, relaxed in a fixed cell", "program": "dft", "known_error": "In 25 pure metals the vacancy's energy was 0.3 eV from the measured one on average and up to 1.1 eV off, and five vacancies other than O's in compounds with a gap were 0.2 to 1.1 eV too low; no alloy or metallic compound was checked, and of magnetic compounds only two oxides, whose O vacancies were 0.3 and 0.9 eV too high."}, "notes": ["It is in a supercell of 120 atoms that repeats every 10.7 Å.", "In the compound the chemical potential of Be is at most its element's, and wherever it is lower, the vacancy costs less by as much.", "Only the neutral defect was calculated, though in a crystal with a gap a charged one may cost less.", "The remaining notes are on the crystal's structure and ground state.", "The gap in r²SCAN is typically 20 to 30% too narrow, by our tests."], "structure": {"cell": {"a": 4.798, "c": 17.114}, "sites": [["Be", "8b", 0.1467, 0.343, 0.303], ["P", "8b", 0.0083, 0.9827, 0.6257], ["P", "8b", 0.1696, 0.6798, 0.0525]], "relaxed_in": "r²SCAN", "starting_structure": "a guess, made by putting other elements into another crystal's structure, and relaxing or resizing it with learned potentials"}, "values": {"formation_energy_with_its_atom_put_in_its_element_eV": 3.73, "the_same_with_no_atom_moved_eV": 3.83, "element_as": "hcp Be (space group P6_3/mmc)", "change_of_net_moment_muB": 2.0}, "ground_state": {"method": "r²SCAN", "program": "dft", "energy_above_hull_meV_per_atom": 22, "magnetic_order": "none"}, "notes_on_the_results": {"notes": ["Relaxing moves the nearest atoms: 4 P by 0.03 Å outwards on average.", "The crystal's gap in r²SCAN is 1.54 eV, and the vacancy leaves 2.0 empty states in it, about 0.7 eV above the valence band. Its filled levels lie up to about 0.3 eV above the valence band.", "A learned potential (PET-OMat) gave DFT its first guess, and found no other low minimum by pushing the atoms around this vacancy. Four further starting structures for DFT had a new bond between two of the vacancy's anions. Those gave no clearly lower form.", "The remaining notes are on the crystal's structure and ground state.", "The crystal lies 22 meV per atom above another structure of this formula, one from the Materials Project in space group C2/c."]}, "run_times": {"this_property": ["The learned potential PET-OMat, relaxations of a supercell with a vacancy (119 atoms, 1 defect position): 57 s on 16 vCPUs (AMD EPYC).", "r²SCAN relaxation in a fixed cell, 11 runs (4 k-points): from 40 s (120 atoms, 4 steps) to 1.7 min (119 atoms, spin-polarised, 5 steps) on 16 vCPUs (Intel Xeon), summing to 12 min.", "r²SCAN single point, 22 runs (119 atoms, spin-polarised): from 26 s to 1.9 min (both of those: 4 k-points) on 16 vCPUs (Intel Xeon), summing to 25 min.", "r²SCAN single point, 2 runs (24 atoms): 22 s (20 k-points) and 50 s (60 k-points) on 4 vCPUs (Intel Xeon).", "Together these used 10 vCPU-hours.", "Its runs, timed or not, include those on the perfect crystal, but not any shared ones behind its element's energy."]}}